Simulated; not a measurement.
{"formula": "CuCl", "space_group": "F-43m", "property": "relaxed structure and ground state", "method": {"name": "vdW-DF2", "program": "VASP 6.6.1", "in_general": "The crystal is relaxed with density functional theory in VASP, a plane-wave PAW code, using vdW-DF2, a nonlocal van der Waals functional, with spin. DFT starts from a learned potential's guess (PET-MAD or PET-OMat) where that lies near the starting structure, and from the starting structure too where the guess goes far. A few collinear magnetic orders are tried wherever a moment survives, and the relaxation keeps the starting symmetry unless such an order lowers it. All this is at 0 K, for perfectly ordered crystals, without zero-point energy, spin–orbit coupling or a Hubbard U. VASP gives the energies, forces and stresses, and our own optimiser moves the atoms and the cell, with the stress corrected for the finite cutoff."}, "values": {"volume_Å3_per_atom": 22.1, "density_g_per_cm3": 3.72, "formation_energy_eV_per_atom": -0.664, "band_gap_eV": 0.34, "least_direct_gap_eV": 0.34, "magnetic_order": "none"}, "structure": {"cell": {"a": 5.613}, "sites": [["Cu", "4a", 0, 0, 0], ["Cl", "4c", 0.25, 0.25, 0.25]], "relaxed_in": "vdW-DF2", "starting_structure": "a measured one from the Crystallography Open Database", "before_relaxation": {"space_group": "F-43m", "cell": {"a": 5.42}, "sites": [["Cu", "4a", 0, 0, 0], ["Cl", "4c", 0.25, 0.25, 0.25]]}}, "measured": ["Measured at an unlisted temperature: a = 5.420 Å (Hull and Keen, Physical Review B, 1994; COD 9013925). The relaxed volume is 11.1% larger."], "notes_on_the_results": {"notes": ["Relaxed CuCl: space group F-43m, 2 atoms in the primitive cell, 22.10 Å³ per atom, 3.72 g/cm³", "Neighbours: Cu has 4 Cl at 2.43 Å [CuCl₄ tetrahedron]. Cl has 4 Cu at 2.43 Å. The shortest Cu–Cu distance is 3.97 Å.", "Formation energy: −0.664 eV per atom, from fcc Cu (space group Fm-3m) and Cl₂ molecules.", "Magnetism: no moments. No lower state came from starting with parallel or opposed spins.", "Band gap (vdW-DF2): 0.34 eV, direct, at Γ."]}, "run_times": {"this_calculation": ["VASP, vdW-DF2 single point, 5 runs: from 9 s (2 atoms, 6×6×6 k-mesh, light settings) to 21 s (4 atoms, 108 k-points, spin-polarised, light settings) on 16 vCPUs (AMD EPYC), summing to 68 s.", "The learned potential PET-OMat, finite-difference Hessian to precondition DFT's relaxation (2 atoms): 7 s on 4 vCPUs (AMD EPYC).", "VASP, vdW-DF2 relaxation (2 atoms, 6×6×6 k-mesh, 3 steps): 25 s on 16 vCPUs (AMD EPYC).", "VASP, vdW-DF2 single point with band energies (2 atoms, 432 k-points, bands at 110 k-points): 20 s on 16 vCPUs (AMD EPYC).", "Together these used 31 vCPU-minutes."]}}